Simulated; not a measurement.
{"formula": "Hf3RhPd2Al3", "space_group": "P-62m", "property": "Bader charges", "method": {"name": "r²SCAN, with Bader's analysis of the density", "program": "our DFT code", "known_error": "In our tests on over 100 crystals, our DFT code's and VASP's mean charges of an element differed by 0.01 e in the median, and by about 0.3 e at most, in perchlorates, where our DFT code's match a calculation with all the electrons."}, "notes": ["A Bader charge is not an oxidation state: in a salt it's usually smaller, and in an alloy it also counts how the atoms share the space.", "Our own script averages the atoms' charges, and gives any maximum of the density on a bond between two like atoms of a non-metal or metalloid to those atoms.", "Electrons between the atoms, as in an electride, count as an atom's unless the density has a maximum there.", "The values leave out spin–orbit coupling."], "structure": {"cell": {"a": 7.146, "c": 3.494}, "sites": [["Hf", "3f", 0.3997, 0, 0], ["Rh", "1a", 0, 0, 0], ["Pd", "2d", "1/3", "2/3", 0.5], ["Al", "3g", 0.7436, 0, 0.5]], "relaxed_in": "r²SCAN", "starting_structure": "a calculated one from the Open Quantum Materials Database"}, "values": {"mean_charges_e": {"Hf": 1.65, "Rh": -3.45, "Pd": -2.6, "Al": 1.24}, "mean_basin_volumes_Å3": {"Hf": 14.3, "Rh": 29.3, "Pd": 26.3, "Al": 9.9}}, "ground_state": {"method": "r²SCAN", "program": "our DFT code", "energy_above_hull_meV_per_atom": 22, "magnetic_order": "none"}, "run_times": {"this_property": ["Our DFT code, r²SCAN single point with Bader charges (9 atoms, 735 k-points): 65 s on 4 vCPUs (AMD EPYC)."]}}